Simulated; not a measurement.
{"material": "amorphous SiO₂/largely crystalline HfO₂ with an oxide layer of 50% Ba and 50% In", "family": "dipole layers between amorphous silica and largely crystalline hafnia", "design": {"dopant": "In", "codopant": "Ba", "share": 50}, "added_cations_1e14_per_cm2": {"Ba": 3.63, "In": 3.63}, "method": "Learned potentials made this structure. NEP89 quenched the two films, and PET-MAD relaxed them, and then, with every mass set to 25 u, melted the middle of the stack at 5000 K, held it at 3200 K for 4.5 ps, cooled it to 1400 K in 9 ps and then to 100 K, and relaxed it. r²SCAN at 500 eV (PAW, Γ point, dipole correction) then relaxed it for up to 12 steps, towards 0.12 eV/Å. Atoms tagged 0 stayed where the potentials put them, and those tagged 2 moved as one body. The undoped stacks' and crystalline oxides' values were calculated beforehand in the DFT code, with the same PAW files. A threshold shift is the vacuum step of a blank, which is the same stack with a layer of HfO₂, less this stack's.", "check_against_measurements": "This method missed its check: for six elements, differences between mean shifts were 0.32 V off, where 0.25 was allowed and predicting no change gives 0.44. That supports a large change's direction, and not its size. The other quantities are unchecked. No measured shift was compared for Ba. No measured shift was compared for In.", "limits": "There is no silicon channel, gate metal or fixed charge, and the layer was put at the interface by hand. The potentials have no explicit long-range electrostatics. PET-MAD's energies favour large dipoles more than r²SCAN's do, so it probably exaggerates differences between layers. The slab's free faces can set its gap. The melt's height is fixed by an assumed volume for each oxide, which the added thickness mostly repeats.", "note": "This is one small glass. Its step scatters from glass to glass by 0.6 to 1.2 V, depending on the layer, so only the mean of many is a prediction. A state's shares are as the DFT code divides it among the atoms, and another division would give other shares.", "zero_of_the_shifts": "The blank only adds HfO₂ to HfO₂, which should shift nothing, yet its vacuum step lies 0.26 ± 0.05 V from that of the stack with no layer, for an unknown cause. So the zero of these shifts is unsure by about that much, and those from the blank were mostly more negative than the measured ones.", "threshold_shift_of_all_cells_V": {"mean": -0.942, "standard_error": 0.076, "cells": 127, "mean_from_the_stack_with_no_layer": -0.672}, "r2SCAN": {"vacuum_step_hafnia_less_silica_eV": -1.355, "slab_gap_eV": 2.613, "highest_filled_state_shares": {"O": 0.96, "Si": 0.0, "Hf": 0.02, "Ba": 0.02, "In": 0.01}, "lowest_empty_state_shares": {"O": 0.57, "Si": 0.01, "Hf": 0.06, "Ba": 0.06, "In": 0.3}, "threshold_shift_V": 0.404, "largest_force_left_eV_per_angstrom": 0.105, "dopants": {"Ba": {"effective_coordination_number": 5.28, "oxygen_bond_angstrom": 2.723, "share_of_its_oxygens_on_Si": 0.45, "share_of_its_oxygens_on_Hf": 0.5}, "In": {"effective_coordination_number": 4.41, "oxygen_bond_angstrom": 2.114, "share_of_its_oxygens_on_Si": 0.21, "share_of_its_oxygens_on_Hf": 0.64}}, "Si_O_Si_bridges": 45, "oxygens_on_one_Si": 7, "O_O_bonds": 0}, "structure_from_the_learned_potentials": {"cell_angstrom": [10.5, 10.5, 29.0], "elements": "O O O O Si O O Si O O O Si O O Si O O Si O O O O O O O O O O Si O Si O Si O O Si O Si O O O O Si O Si O O Si O O Si Si Si O O Si O O O O O Si Si O Si Si O Si Si Si O O O O O O O O O O Hf Hf Hf Hf Hf O Hf O O Hf Hf O O O O O O O O Hf O O O Hf Hf O Hf O O Hf Hf O Hf O O Hf O O O O O O Hf O O Hf Hf Hf O O Hf Hf Hf O Hf O O O O O O O O O O Ba Ba O O O O In In In O O Ba O Ba O In O", "tags": "010000101011000010001100101101100111011101101010101010001111111000110110212121212221211122121222221122121221111222212111122112112111222211111221111111111111111111", "positions_angstrom": [[1.927, 1.31, 7.464], [6.176, 6.716, 11.796], [3.949, 4.829, 5.693], [0.362, 1.265, 5.344], [1.901, 1.433, 5.832], [4.692, 8.739, 5.209], [3.771, 5.604, 11.315], [2.369, 4.428, 5.823], [0.146, 1.97, 12.042], [0.579, 6.617, 7.267], [1.043, 6.253, 11.581], [2.331, 5.212, 11.973], [9.398, 4.539, 7.044], [5.057, 4.369, 7.894], [8.849, 8.543, 5.889], [2.846, 0.21, 5.317], [8.471, 2.335, 13.639], [0.757, 1.27, 8.581], [10.086, 7.746, 5.168], [2.122, 8.178, 5.688], [6.093, 7.51, 14.298], [9.12, 6.586, 9.936], [7.41, 8.107, 5.256], [7.438, 3.297, 8.27], [5.666, 4.39, 12.85], [5.612, 6.641, 6.503], [4.566, 8.382, 9.739], [2.289, 8.803, 11.044], [5.364, 5.053, 6.463], [6.169, 4.724, 10.24], [5.371, 5.277, 11.562], [6.166, 9.104, 7.327], [8.04, 3.655, 6.792], [1.9, 3.767, 11.364], [0.589, 5.141, 9.322], [9.181, 8.059, 9.111], [9.86, 1.13, 7.776], [9.67, 1.298, 13.139], [5.014, 2.499, 9.567], [0.487, 2.593, 9.486], [2.357, 2.89, 5.27], [8.354, 8.91, 10.254], [5.869, 7.985, 12.761], [6.804, 4.389, 5.982], [0.462, 3.129, 11.002], [1.598, 4.3, 7.279], [6.829, 9.261, 12.384], [5.981, 8.136, 6.02], [8.736, 0.225, 12.323], [1.528, 5.65, 5.068], [5.31, 1.068, 10.27], [9.491, 1.085, 6.189], [5.98, 3.674, 9.019], [8.904, 10.156, 5.737], [3.611, 9.394, 7.515], [0.962, 7.053, 5.75], [4.054, 0.25, 10.996], [0.276, 8.38, 9.205], [8.834, 8.074, 13.25], [1.122, 0.196, 9.712], [6.474, 1.322, 11.308], [8.674, 9.115, 11.939], [3.866, 9.14, 11.021], [8.875, 8.168, 7.463], [4.966, 9.235, 8.406], [0.256, 5.11, 7.782], [4.347, 8.509, 12.448], [10.337, 5.732, 10.585], [3.306, 9.262, 5.916], [0.885, 9.271, 10.396], [5.564, 0.117, 9.001], [8.444, 2.309, 5.969], [2.531, 6.621, 23.869], [2.521, 0.309, 20.287], [2.527, 1.372, 23.872], [2.923, 7.298, 15.559], [6.029, 9.062, 23.928], [9.501, 2.589, 19.431], [4.276, 1.412, 21.918], [4.175, 5.784, 18.191], [9.53, 5.25, 22.398], [4.279, 2.665, 23.502], [0.78, 7.914, 23.5], [2.636, 4.395, 18.369], [7.778, 7.914, 23.5], [0.748, 0.412, 18.174], [0.793, 6.85, 19.817], [6.198, 8.031, 19.708], [7.778, 1.414, 21.917], [0.779, 2.664, 23.501], [0.629, 1.615, 19.844], [2.53, 9.062, 23.932], [9.611, 0.113, 20.26], [0.781, 4.136, 22.112], [0.775, 1.413, 21.916], [2.529, 3.813, 23.93], [9.528, 6.618, 23.87], [7.776, 6.664, 21.915], [6.302, 8.418, 16.788], [2.533, 9.53, 18.749], [6.027, 6.621, 23.87], [9.529, 3.81, 23.923], [0.926, 8.371, 18.32], [2.531, 0.0, 22.403], [9.675, 9.529, 18.438], [6.029, 1.372, 23.872], [6.029, 5.25, 22.399], [4.34, 3.203, 18.188], [9.573, 5.611, 20.355], [7.804, 6.626, 19.875], [4.306, 1.776, 19.73], [7.779, 9.387, 22.112], [6.029, 0.001, 22.402], [9.53, 9.058, 23.923], [6.03, 3.812, 23.927], [7.67, 1.696, 19.645], [4.277, 6.662, 21.913], [7.837, 5.701, 18.094], [4.125, 8.375, 18.24], [2.28, 2.788, 19.572], [6.012, 5.501, 20.145], [4.279, 4.135, 22.113], [4.279, 7.912, 23.5], [7.828, 0.04, 18.233], [4.231, 0.366, 18.259], [7.779, 2.665, 23.501], [5.888, 9.561, 18.417], [6.098, 4.305, 18.208], [4.279, 9.385, 22.113], [2.512, 5.545, 20.211], [6.767, 0.878, 13.257], [4.3, 6.97, 19.803], [9.531, 0.0, 22.4], [0.783, 9.386, 22.113], [2.529, 5.25, 22.4], [7.778, 4.137, 22.111], [5.994, 0.294, 20.18], [2.232, 4.028, 16.473], [6.037, 2.833, 20.027], [2.558, 8.08, 20.184], [5.808, 5.021, 16.298], [9.529, 1.368, 23.873], [0.778, 6.661, 21.915], [0.82, 5.68, 18.147], [10.095, 5.691, 15.259], [8.08, 5.155, 13.444], [4.278, 3.331, 14.831], [7.612, 0.146, 14.979], [7.295, 2.764, 17.857], [9.255, 8.394, 16.665], [9.806, 4.335, 11.295], [4.875, 6.939, 16.235], [7.728, 8.661, 15.196], [9.559, 6.333, 17.12], [5.081, 1.226, 13.988], [0.048, 0.643, 14.302], [1.308, 8.923, 13.927], [2.445, 5.108, 13.557], [9.081, 1.814, 16.263], [10.423, 9.134, 11.678], [1.666, 5.66, 15.395], [9.313, 7.952, 19.563]]}, "structure_after_r2SCAN": {"cell_angstrom": [10.5, 10.5, 29.0], "elements": "O O O O Si O O Si O O O Si O O Si O O Si O O O O O O O O O O Si O Si O Si O O Si O Si O O O O Si O Si O O Si O O Si Si Si O O Si O O O O O Si Si O Si Si O Si Si Si O O O O O O O O O O Hf Hf Hf Hf Hf O Hf O O Hf Hf O O O O O O O O Hf O O O Hf Hf O Hf O O Hf Hf O Hf O O Hf O O O O O O Hf O O Hf Hf Hf O O Hf Hf Hf O Hf O O O O O O O O O O Ba Ba O O O O In In In O O Ba O Ba O In O", "tags": "010000101011000010001100101101100111011101101010101010001111111000110110212121212221211122121222221122121221111222212111122112112111222211111221111111111111111111", "positions_angstrom": [[1.927, 1.31, 7.464], [6.209, 6.728, 11.7], [3.949, 4.829, 5.693], [0.362, 1.265, 5.344], [1.901, 1.433, 5.832], [4.692, 8.739, 5.209], [3.788, 5.654, 11.23], [2.369, 4.428, 5.823], [0.226, 2.0, 12.026], [0.579, 6.617, 7.267], [1.075, 6.278, 11.555], [2.366, 5.232, 11.901], [9.398, 4.539, 7.044], [5.057, 4.369, 7.894], [8.849, 8.543, 5.889], [2.846, 0.21, 5.317], [8.522, 2.344, 13.566], [0.757, 1.27, 8.581], [10.086, 7.746, 5.168], [2.122, 8.178, 5.688], [6.125, 7.474, 14.191], [9.159, 6.622, 9.933], [7.41, 8.107, 5.256], [7.438, 3.297, 8.27], [5.628, 4.417, 12.791], [5.612, 6.641, 6.503], [4.602, 8.386, 9.739], [2.317, 8.782, 10.992], [5.364, 5.053, 6.463], [6.198, 4.723, 10.209], [5.376, 5.302, 11.495], [6.166, 9.104, 7.327], [8.04, 3.655, 6.792], [1.941, 3.798, 11.269], [0.602, 5.154, 9.315], [9.208, 8.08, 9.09], [9.86, 1.13, 7.776], [9.726, 1.304, 13.079], [5.007, 2.508, 9.565], [0.467, 2.607, 9.457], [2.357, 2.89, 5.27], [8.368, 8.943, 10.203], [5.907, 7.988, 12.669], [6.804, 4.389, 5.982], [0.493, 3.153, 10.967], [1.598, 4.3, 7.279], [6.885, 9.262, 12.329], [5.981, 8.136, 6.02], [8.802, 0.238, 12.245], [1.528, 5.65, 5.068], [5.319, 1.075, 10.252], [9.491, 1.085, 6.189], [5.984, 3.666, 9.006], [8.904, 10.156, 5.737], [3.611, 9.394, 7.515], [0.962, 7.053, 5.75], [4.071, 0.258, 10.985], [0.297, 8.429, 9.148], [8.877, 8.074, 13.177], [1.157, 0.224, 9.723], [6.5, 1.329, 11.271], [8.702, 9.127, 11.872], [3.879, 9.148, 11.009], [8.875, 8.168, 7.463], [4.966, 9.235, 8.406], [0.256, 5.11, 7.782], [4.391, 8.516, 12.414], [10.362, 5.751, 10.579], [3.306, 9.262, 5.916], [0.924, 9.278, 10.363], [5.56, 0.13, 8.978], [8.444, 2.309, 5.969], [2.525, 6.616, 23.659], [2.512, 0.288, 20.079], [2.521, 1.367, 23.662], [2.896, 7.222, 15.464], [6.023, 9.056, 23.718], [9.509, 2.547, 19.179], [4.27, 1.406, 21.708], [4.163, 5.747, 17.987], [9.524, 5.245, 22.188], [4.273, 2.66, 23.292], [0.774, 7.908, 23.29], [2.632, 4.352, 18.195], [7.772, 7.909, 23.289], [0.746, 0.392, 17.946], [0.785, 6.829, 19.614], [6.191, 8.011, 19.527], [7.772, 1.409, 21.707], [0.773, 2.658, 23.29], [0.631, 1.574, 19.631], [2.524, 9.057, 23.721], [9.625, 0.087, 20.052], [0.775, 4.13, 21.902], [0.769, 1.408, 21.706], [2.523, 3.808, 23.719], [9.522, 6.613, 23.66], [7.77, 6.659, 21.705], [6.333, 8.345, 16.653], [2.536, 9.494, 18.555], [6.021, 6.616, 23.66], [9.523, 3.804, 23.713], [0.92, 8.351, 18.143], [2.525, -0.005, 22.193], [9.669, 9.511, 18.225], [6.023, 1.367, 23.662], [6.023, 5.245, 22.189], [4.331, 3.169, 17.992], [9.567, 5.599, 20.137], [7.79, 6.611, 19.671], [4.296, 1.75, 19.528], [7.773, 9.382, 21.902], [6.023, -0.004, 22.192], [9.524, 9.053, 23.713], [6.024, 3.807, 23.716], [7.66, 1.671, 19.436], [4.271, 6.657, 21.703], [7.814, 5.674, 17.891], [4.134, 8.35, 18.052], [2.279, 2.759, 19.398], [6.004, 5.477, 19.937], [4.273, 4.13, 21.902], [4.273, 7.907, 23.29], [7.827, 0.007, 18.038], [4.234, 0.34, 18.065], [7.773, 2.66, 23.29], [5.89, 9.539, 18.232], [6.088, 4.275, 18.015], [4.273, 9.38, 21.903], [2.5, 5.524, 20.009], [6.848, 0.887, 13.208], [4.297, 6.945, 19.597], [9.525, -0.005, 22.19], [0.777, 9.381, 21.903], [2.523, 5.245, 22.19], [7.772, 4.132, 21.901], [5.994, 0.278, 19.977], [2.136, 3.89, 16.34], [6.032, 2.808, 19.832], [2.56, 8.057, 19.985], [5.804, 4.967, 16.101], [9.523, 1.363, 23.662], [0.772, 6.656, 21.705], [0.833, 5.663, 17.945], [10.096, 5.627, 15.106], [8.047, 5.102, 13.382], [4.225, 3.258, 14.71], [7.73, 0.133, 14.894], [7.276, 2.729, 17.66], [9.325, 8.351, 16.453], [9.837, 4.353, 11.288], [4.877, 6.89, 16.044], [7.734, 8.649, 15.082], [9.551, 6.289, 16.954], [5.19, 1.201, 13.991], [0.087, 0.652, 14.254], [0.972, 8.73, 14.01], [2.489, 5.07, 13.478], [9.205, 1.914, 16.174], [10.445, 9.116, 11.623], [1.665, 5.574, 15.3], [9.282, 7.932, 19.333]]}, "run_times": ["melt and quench of 2 cells with the learned potential PET-MAD, 64 runs (162 atoms): 2,210 to 11,181 s each on 4 vCPUs (AMD EPYC, Intel Xeon).", "r²SCAN relaxation, 127 runs (162 atoms): 112 to 1,257 s each on 16 vCPUs (AMD EPYC, Intel Xeon).", "HSE06 single point, 4 runs (162 atoms): 539 to 985 s each on 16 vCPUs (AMD EPYC, Intel Xeon)."]}